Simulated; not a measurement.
{"reaction": "InMe3 + H2S → InMe2(SH) + CH4", "what": "Exchange of Me in trimethylindium (TMIn) with H2S, in the gas", "ligands": {"Me": "methyl", "SH": "sulfanyl"}, "about": "Each species is calculated as one uncharged molecule in vacuum, in its lowest form found, whatever its form in a real solid, liquid or vapour. Molecules are chosen to fill series, and some have never been made.", "series": ["Exchange of Me in MMe3 with H2S, in the gas", "Exchange of X in InX3 with H2S, in the gas", "Exchange of Me in InMe3 with a co-reactant, in the gas"], "method": {"program": "The DFT code, in Gaussian basis sets, with all electrons and scalar relativity (X2C).", "structures": "Shapes, conformers and spins were searched with the learned potential OrbMol-v2. The lowest few of each spin were then relaxed in PBE0-D3(BJ), which also gave the harmonic vibrations. That used x2c-TZVPPall on C and H, and the energies' basis on other atoms.", "energies": "Single points on those structures, each with a search for lower electronic states, in x2c-TZVPPall (quadruple zeta from K on) with added diffuse functions, and with no counterpoise correction. Open shells are unrestricted, and so is a singlet where that lowers it. Each species has the spin that is lowest in ωB97M-V, which is the main method. ωB97M(2) is a double hybrid.", "CCSD(T)": "On restricted Hartree–Fock orbitals, in x2c-TZVPPall, plus MP2's change on going to x2c-QZVPPall with added diffuse functions. Hf to Hg instead have cc-pwCVTZ-PP and cc-pwCVQZ-PP, with core potentials. The valence is correlated, with any shells just under it, and the rest is frozen. It isn't extrapolated to a complete basis.", "thermal_terms": "An ideal gas at 1 bar, of rigid rotors with PBE0-D3(BJ)'s unscaled harmonic vibrations. The entropy of modes under about 100 cm⁻¹ is damped by Grimme's formula. Only one conformer counts, so entropies and free energies of floppy molecules are rough. All the methods share these terms, and the spin–orbit shift.", "charges_and_bond_orders": "Intrinsic charges and spin populations come from the DFT code's own form of intrinsic atomic orbitals, and bond orders are Wiberg–Mayer indices in similar orbitals.", "spin_orbit_coupling": "Its shift is that of self-consistent two-component PBE0, in a triple-zeta basis with spin–orbit core potentials on heavy atoms. A light degenerate radical has its first-order lowering instead, and a free F, Cl or Br atom has its hydride's shift plus that lowering (an atom's from the DFT code's built-in PBE atom)."}, "check_against_measurements": "This reaction counts as unchecked, as the check had too few cases like it. On 30 measured exchange enthalpies (nearly all the mean, per ligand, of replacing all of a centre's halides, methyls or hydrides with HF or water), ωB97M-V is off by a mean of 5 kJ/mol (11%), and passes the marks that were set beforehand.", "check_of_the_search": "Of 139 random reactions that were searched again, with 2.5 times the effort and other random starts, 0 of 263 species and 2 of 32 saddles came out over 4 kJ/mol lower. The largest fall in a barrier was 41 kJ/mol (13%). The reaction enthalpies moved by a mean of 0.1 kJ/mol (0.04%). That leaves out 1 whose repeat hadn't ended.", "products_less_reactants": {"enthalpy_at_298_K_kJ_per_mol": {"ωB97M-V": -123.8, "PBE0-D3(BJ)": -128.7, "r²SCAN-D4": -132.8, "ωB97M(2)": -126.6, "CCSD(T)": -124.9}, "agreement": "The 5 values agree on its sign. They span 9 kJ/mol, or 7% of ωB97M-V's.", "its_parts_kJ_per_mol": {"ωB97M-V electronic energy": -133.9, "spin–orbit shift": 0.1, "PBE0-D3(BJ) zero-point energy": 11.1, "heating to 298 K": -1.1}, "PBE0-D3(BJ)_entropy_at_298_K_J_per_mol_K": -9, "ωB97M-V_Gibbs_energy_at_1_bar_kJ_per_mol": {"298 K": -121, "500 K": -120, "700 K": -119}, "D3(BJ)_dispersion's_part_of_PBE0's_value_kJ_per_mol": -0.8}, "barrier": {"path": "One step, in the reactant's spin, in which one molecule of the co-reactant binds to the centre, and passes a hydrogen to the leaving ligand's donor atom. No other mechanism was searched, and one may be faster. Any complex of the two reactants isn't calculated here. Where a Lewis acid meets a base such as NH3 or H2O, the barrier from their complex can be higher by 100 kJ/mol or more.", "search": "It's the lowest found in 16 tries with the learned potential OrbMol-v2, refined in PBE0-D3(BJ). Only the potential's own saddle, which lies close by, was followed downhill to both sides.", "check_against_measurements": "This kind of step is unchecked, as the check had no such case. A check on 9 measured activation energies (of β-hydride elimination from alkyls of B, Al and Ga, and of the decay of SiH4, Si2H6 and GeH4) missed its marks, as only 5 gave a saddle in PBE0. With ωB97M-V added for such saddles, 9 of the same cases give one, and ωB97M-V is off by a mean of 10 kJ/mol (6.3%), and most on Si2H6, whose saddle lies under its products. Its changes between like molecules are 83% off, and too few are clear for a verdict.", "from_the_separate_reactants_to_the_saddle_without_tunnelling": {"enthalpy_at_298_K_kJ_per_mol": {"ωB97M-V": 42.9, "PBE0-D3(BJ)": 22.7, "r²SCAN-D4": 14.2, "ωB97M(2)": 43.3, "CCSD(T)": 42.7}, "agreement": "The 5 values agree on its sign. They span 29 kJ/mol, or 68% of ωB97M-V's.", "its_parts_kJ_per_mol": {"ωB97M-V electronic energy": 45.2, "spin–orbit shift": 0.3, "PBE0-D3(BJ) zero-point energy": 1.8, "heating to 298 K": -4.4}, "PBE0-D3(BJ)_entropy_at_298_K_J_per_mol_K": -148, "ωB97M-V_Gibbs_energy_at_1_bar_kJ_per_mol": {"298 K": 87, "500 K": 117, "700 K": 147}, "D3(BJ)_dispersion's_part_of_PBE0's_value_kJ_per_mol": -11.7}, "saddle_in_PBE0-D3(BJ)": {"imaginary_wavenumber_cm⁻¹": 1063, "breaking": [{"bond": "S–H", "length_Å": 1.58, "order": 0.55}, {"bond": "In–C", "length_Å": 2.36, "order": 0.45}], "forming": [{"bond": "C–H", "length_Å": 1.56, "order": 0.29}, {"bond": "In–S", "length_Å": 2.718, "order": 0.43}], "moving_hydrogen's_intrinsic_charge_e": 0.18, "centre's_intrinsic_charge_e": 0.96, "atoms_Å": "In 0.000 0.000 0.000; C -1.840 -1.102 -0.009; H -1.910 -1.743 0.870; H -1.889 -1.724 -0.902; H -2.688 -0.417 -0.007; C 0.999 1.399 1.280; H 0.333 2.220 1.542; H 1.873 1.801 0.767; H 1.326 0.908 2.198; C 1.650 -1.300 -1.076; H 1.766 -1.877 -0.148; H 1.369 -2.020 -1.847; H 2.638 -0.893 -1.300; S 0.200 1.100 -2.478; H 0.982 -0.118 -1.845; H -0.736 0.282 -2.984"}}, "rates": {"method": "Transition-state theory for this one path, with no tunnelling or recrossing, for a free precursor molecule in 100 Pa of the co-reactant. It's capped where the step or its reverse would outrun the collisions of hard spheres 5 Å across. Where the two bind by over about 90 kJ/mol, most of the precursor can be held as their complex, and reacts more slowly than this. It's the forward rate alone, in the high-pressure limit, so a small molecule at a reactor's pressure can be far slower, and a surface far faster. The rates aren't checked against measurements, and an error of 10 kJ/mol changes one 8-fold at 300 °C. The methods share their entropies, whose error can be tenfold too, and isn't in the spread.", "200 °C": {"log10_of_the_rate_per_s": {"ωB97M-V": -2.5, "PBE0-D3(BJ)": -0.3, "r²SCAN-D4": 0.7, "ωB97M(2)": -2.5, "CCSD(T)": -2.5}, "spread_across_methods_in_powers_of_ten": 3.2, "in_ωB97M-V": {"set_by": "the saddle", "ΔH_kJ_per_mol": 44, "log10_of_the_prefactor_of_exp(−ΔH/RT)_per_s": 2.3}}, "300 °C": {"log10_of_the_rate_per_s": {"ωB97M-V": -1.6, "PBE0-D3(BJ)": 0.2, "r²SCAN-D4": 1.0, "ωB97M(2)": -1.6, "CCSD(T)": -1.6}, "spread_across_methods_in_powers_of_ten": 2.7, "in_ωB97M-V": {"set_by": "the saddle", "ΔH_kJ_per_mol": 44, "log10_of_the_prefactor_of_exp(−ΔH/RT)_per_s": 2.5}}, "400 °C": {"log10_of_the_rate_per_s": {"ωB97M-V": -0.9, "PBE0-D3(BJ)": 0.6, "r²SCAN-D4": 1.3, "ωB97M(2)": -1.0, "CCSD(T)": -0.9}, "spread_across_methods_in_powers_of_ten": 2.3, "in_ωB97M-V": {"set_by": "the saddle", "ΔH_kJ_per_mol": 45, "log10_of_the_prefactor_of_exp(−ΔH/RT)_per_s": 2.6}}}, "species": [{"species": "InMe3", "name": "trimethylindium (TMIn)", "formula": "C3H9In", "spin": "singlet", "starts_relaxed": {"by the learned potential": 16, "by DFT, until clearly higher": 1}, "in_PBE0-D3(BJ)": {"bonds_to_the_centre": [{"ligand": "Me", "count": 3, "distances_Å": {"In–C": 2.163}, "bond_order": 0.84, "relaxed_force_constant_N_per_m": 185, "ligand's_intrinsic_charge_e": -0.34}], "angles_degrees": {"C–In–C": [119, 120, 121]}, "centre's_charge_e": {"intrinsic": 1.01, "Bader": 1.24}, "dipole_moment_D": 0.01, "highest_filled_level_eV": -7.01, "orbital_gap_eV": 6.14, "zero_point_energy_kJ_per_mol": 276.3, "entropy_at_298_K_J_per_mol_K": 379, "strongest_harmonic_infrared_bands_[cm⁻¹,km/mol]": [[504, 98], [710, 58], [732, 129], [3048, 50], [3151, 37]], "atoms_Å": "In 0.000 0.000 0.000; C -2.082 -0.588 -0.001; H -2.201 -1.500 0.588; H -2.418 -0.807 -1.016; H -2.722 0.183 0.427; C 0.680 1.683 1.179; H -0.148 2.204 1.658; H 1.224 2.389 0.549; H 1.369 1.337 1.953; C 1.444 -1.121 -1.160; H 2.089 -1.691 -0.488; H 0.962 -1.818 -1.846; H 2.083 -0.446 -1.732"}}, {"species": "H2S", "name": "hydrogen sulfide", "formula": "H2S", "smiles": "S", "spin": "singlet"}, {"species": "InMe2(SH)", "name": "dimethyl(sulfanyl)indium", "formula": "C2H7InS", "spin": "singlet", "starts_relaxed": {"by the learned potential": 24, "by DFT, until clearly higher": 1}, "in_PBE0-D3(BJ)": {"bonds_to_the_centre": [{"ligand": "Me", "count": 2, "distances_Å": {"In–C": 2.147}, "bond_order": 0.86, "relaxed_force_constant_N_per_m": 194, "ligand's_intrinsic_charge_e": -0.3}, {"ligand": "SH", "count": 1, "distances_Å": {"In–S": 2.414}, "bond_order": 1.0, "relaxed_force_constant_N_per_m": 163, "ligand's_intrinsic_charge_e": -0.31}], "angles_degrees": {"C–In–C": [133], "C–In–S": [113, 115]}, "centre's_charge_e": {"intrinsic": 0.91, "Bader": 1.24}, "dipole_moment_D": 2.54, "highest_filled_level_eV": -7.05, "orbital_gap_eV": 6.05, "zero_point_energy_kJ_per_mol": 209.8, "entropy_at_298_K_J_per_mol_K": 390, "strongest_harmonic_infrared_bands_[cm⁻¹,km/mol]": [[332, 38], [529, 37], [718, 43], [745, 79], [3060, 20]], "atoms_Å": "In 0.000 0.000 0.000; C 0.378 -0.657 -2.009; H -0.342 -1.409 -2.326; H 1.382 -1.080 -2.065; H 0.330 0.197 -2.685; C -1.335 -0.700 1.527; H -1.970 0.122 1.859; H -1.961 -1.516 1.168; H -0.752 -1.046 2.381; S 1.325 1.886 0.716; H 1.977 2.001 -0.452"}}, {"species": "CH4", "name": "methane", "formula": "CH4", "smiles": "C", "spin": "singlet"}], "run_times": ["search over shapes, conformers and spins, with the learned potential OrbMol-v2, 4 runs (3 to 13 atoms): 17 to 80 s each on 4 vCPUs (AMD EPYC).", "PBE0-D3(BJ) relaxations and vibrations, in the DFT code, 4 runs (3 to 13 atoms): 7 to 169 s each on 4 vCPUs (AMD EPYC).", "single points in four functionals, with PBE0's charges and bond orders, in the DFT code, 4 runs (3 to 13 atoms): 10 to 99 s each on 4 vCPUs (AMD EPYC).", "PBE0 single points without and with spin–orbit coupling, in the DFT code, 5 runs (3 to 16 atoms): 3 to 9 s each on 4 vCPUs (AMD EPYC).", "CCSD(T) in a triple-zeta basis, and MP2 in a quadruple-zeta one, in the DFT code, 3 runs (11 to 16 atoms): 23 to 141 s each on 16 vCPUs (AMD EPYC).", "CCSD(T) in a triple-zeta basis, and MP2 in a quadruple-zeta one, in the DFT code, 2 runs (3 to 5 atoms): 5 to 7 s each on 4 vCPUs (AMD EPYC).", "search for the saddle point, with the learned potential OrbMol-v2 (16 atoms): 228 s on 4 vCPUs (AMD EPYC).", "PBE0-D3(BJ) saddle search and vibrations, in the DFT code (16 atoms): 83 s on 8 vCPUs (AMD EPYC).", "single points in four functionals, with PBE0's charges and bond orders, in the DFT code (16 atoms): 104 s on 8 vCPUs (AMD EPYC)."]}